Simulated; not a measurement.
{"formula": "CaMgAu4Zn2", "space_group": "R-3m", "property": "Bader charges", "method": {"name": "r²SCAN, with Bader's analysis of the density", "program": "our DFT code", "known_error": "In our tests on over 100 crystals, our DFT code's and VASP's mean charges of an element differed by 0.01 e in the median, and by about 0.3 e at most, in perchlorates, where our DFT code's match a calculation with all the electrons."}, "notes": ["Sites are numbered by element in the order of the structure's list, and are given only where an element's atoms differ by 0.05 e or more.", "A Bader charge is not an oxidation state: in a salt it's usually smaller, and in an alloy it also counts how the atoms share the space.", "Our own script averages the atoms' charges, and gives any maximum of the density on a bond between two like atoms of a non-metal or metalloid to those atoms.", "Electrons between the atoms, as in an electride, count as an atom's unless the density has a maximum there.", "The values leave out spin–orbit coupling."], "structure": {"cell": {"a": 4.489, "c": 25.631}, "sites": [["Ca", "3a", 0, 0, 0], ["Mg", "3b", 0, 0, 0.5], ["Au", "6c", 0, 0, 0.1275], ["Au", "6c", 0, 0, 0.3968], ["Zn", "6c", 0, 0, 0.2427]], "relaxed_in": "r²SCAN", "starting_structure": "a calculated one from the Alexandria database"}, "values": {"mean_charges_e": {"Ca": 1.45, "Mg": 1.63, "Au": -1.0, "Zn": 0.46}, "charges_of_unlike_sites_e": {"Au1": -0.95, "Au2": -1.05}, "mean_basin_volumes_Å3": {"Ca": 13.4, "Mg": 5.4, "Au": 25.6, "Zn": 13.9}}, "ground_state": {"method": "r²SCAN", "program": "our DFT code", "energy_above_hull_meV_per_atom": 69, "magnetic_order": "none"}, "run_times": {"this_property": ["Our DFT code, r²SCAN single point with Bader charges (8 atoms, 722 k-points): 30 s on 4 vCPUs (AMD EPYC)."]}}